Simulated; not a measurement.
{"formula": "Cs2Li2HfS4", "space_group": "C2/m", "property": "refractive index and optical absorption", "method": {"name": "r²SCAN by independent particles, moved to HSE06's gap, without excitons, local fields, phonons or spin–orbit coupling", "program": "dft", "known_error": "In our tests on 54 crystals with direct gaps over 1.2 eV, it missed the refractive index measured below the gap by 3% on average, while Abbe numbers were about a quarter too high, and absorption near the edge was often only half the measured."}, "notes": ["The onsets share the error of HSE06's gap. In our tests on 150 semiconductors to which it gave 1 to 4 eV, HSE06 missed the measured gap by 0.3 eV on average, and was up to about 1 eV too narrow in ionic ones.", "The remaining notes are on the crystal's structure and ground state.", "The gap in r²SCAN is typically 20 to 30% too narrow, by our tests."], "values": {"refractive_index_at_long_wavelengths": 2.2, "electronic_permittivity": 4.86, "refractive_index_at_589_nm": 2.34, "refractive_index_at_589_nm_by_polarisation": {"at 5° from c": 2.23, "nearly perpendicular to the bc plane": 2.36, "along b": 2.41}, "birefringence_at_long_wavelengths": 0.109, "birefringence_at_589_nm": 0.178, "abbe_number": null, "onset_of_direct_absorption_at_1_per_μm_eV": 2.55, "onset_above_band_gap_eV": 0.08, "onset_of_direct_absorption_at_10_per_μm_eV": 3.8, "direct_absorption_at_589_nm_per_μm": 0, "efficiency_of_an_ideal_solar_cell_0.5_μm_thick_by_direct_absorption_percent": 10.8}, "structure": {"cell": {"a": 14.686, "b": 3.948, "c": 7.915, "beta": 108.16}, "sites": [["Cs", "4i", 0.1399, 0, 0.5615], ["Li", "4i", 0.3212, 0, 0.0189], ["Hf", "2a", 0, 0, 0], ["S", "4i", 0.1817, 0, 0.1442], ["S", "4i", 0.4841, 0, 0.2076]], "relaxed_in": "r²SCAN", "starting_structure": "a calculated one from the Alexandria database"}, "ground_state": {"method": "r²SCAN", "program": "dft", "energy_above_hull_meV_per_atom": 34, "magnetic_order": "none"}, "notes_on_the_results": {"notes": ["Every transition is moved up by 0.57 eV, which makes the least direct gap 2.48 eV, as in HSE06. That is also its band gap, to within 0.02 eV.", "The transition across r²SCAN's least direct gap, at Γ, is weak: its Kane energy 2|p|²/m is 0.47 eV, as a mean over polarisations. The first transition at that point whose mean Kane energy is 1 eV or more lies 1.24 eV higher.", "Some polarisation reaches 1 per μm at 2.49 eV, and at 3.76 eV all of them do, a spread of 1.27 eV. The first polarisation lies along b and the last perpendicular to the bc plane, 90° apart.", "Up to 9 eV, the mean ε₂, smoothed by 0.1 eV, has peaks of 0.64 at 2.9 eV, 7.4 at 4.2 eV and 6.0 at 7.3 eV.", "The mean index rises by 0.1596 from 656 to 486 nm, for an Abbe number of 8.4, which doesn't count, since the crystal absorbs at or near those wavelengths.", "Sunlight (AM1.5G) offers 6.6 mA/cm² above the band gap of 2.47 eV, of which a film 500 nm thick on a mirror, with no reflection at its front, absorbs 5.4. With only the radiative loss of a perfect absorber with that gap, a film's efficiency would be 10.8%."]}, "run_times": {"this_property": ["HSE06 single point with band energies (9 atoms, 48 k-points, bands at 2 k-points): 24 s on 16 vCPUs (Intel Xeon).", "r²SCAN single point with independent-particle optics (9 atoms, 80 k-points, 83 bands, k·p interpolation between the k-points): 53 s on 4 vCPUs (Intel Xeon).", "r²SCAN single point with independent-particle optics (9 atoms, 80 k-points, 1 k-point for the optics, 22 empty bands): 21 s on 4 vCPUs (Intel Xeon).", "Together these used 11 vCPU-minutes."]}}